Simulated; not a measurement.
{"subject": "Diffusion of one Ta adatom on Al(111) under 1.5% of biaxial compression", "series": ["Adatoms on Al(111) under 1.5% of biaxial compression, in which the adatom changes", "Ta adatoms on Al(111), under strain, in which the biaxial strain changes"], "substrate": "The cell has Al₆₄ and one adatom, in 11.11 × 11.11 Å at 60°, and is 22.4 Å high. It was cut from the fcc crystal (a = 3.990 Å in r²SCAN+rVV10), with close-packed rows along x, and its lowest 32 atoms are held. The clean slab was relaxed in each semilocal method, also from one random shake, which found nothing lower by over 0.02 eV. No other reconstruction was tried, whatever the real face does.", "method": {"r²SCAN+rVV10": "Plane-wave PAW in the DFT code, with a cutoff of 450 eV (the middle of a smooth one), 3 × 3 k-points centred on Γ, Gaussian smearing of 0.15 eV extrapolated to zero, and a dipole correction. Spin is collinear, with a free moment. Each site and saddle is converged to 0.03 eV/Å on DFT's own forces, and each saddle's DFT curvature along its path is negative or nearly zero, unless a doubt says otherwise. Forces had an SCF tolerance of 1e-6 eV an atom, which is looser than the default. Each energy had the default, and the program's search for lower electronic states.", "PBEsol": "Converged in the same way at its own lattice constant (+0.6%), with a cutoff of 420 eV. Its points began at r²SCAN+rVV10's, and it had no search of its own for other sites or paths.", "RPBE": "Converged in the same way at its own lattice constant (+1.9%), with a cutoff of 420 eV. Its points began at r²SCAN+rVV10's, and it had no search of its own for other sites or paths.", "search": "The learned potential PET-MAD-S v1.6.0, corrected to this case's 25 r²SCAN+rVV10 points, proposed the structures. From 6 unlike places it found 3 sites and traced 3 paths between sites, and 1 exchange with one surface atom, of which DFT followed the lowest if it came within about 0.6 eV of the hops. Every energy here is DFT's, but which sites a saddle joins, and the stability of each point in other directions, rest on that corrected potential. An exchange that DFT didn't follow can still end far below the adatom's lowest site.", "left_out": "The energies have no zero-point or thermal part, and no spin–orbit coupling. The cell is neutral, and the surface has no defects but those named."}, "known_errors": ["No measurement on a strained, capped, alloyed or partly covered metal was compared. Against 87 measured barriers on flat faces, mostly of metals, r²SCAN+rVV10's median error is 26% (0.08 eV), more often too high than too low, which misses our mark of 20%. Between cases that share an adatom or a substrate and differ by over 0.1 eV, it has the right order in 169 of 186 pairs, with a mean error of 47% of the mean difference. The measurements have errors too, and those of different laboratories sometimes differ severalfold. On the 67 that all three have, the median errors are 25% in r²SCAN+rVV10, 26% in PBEsol and 19% in RPBE.", "Against 26 measured adsorption energies of metal atoms, nearly all on metals, r²SCAN+rVV10's median error is 26% (0.53 eV; always guessing the measured median gives 15%), and it binds too strongly in 21. That misses our mark of 10%.", "A harder search from other starts, begun on another potential, was made for 24 random cases of this sort. It changed none of 31 barriers by over 0.03 eV, and 2 more had a value in only one of the searches. Rearranged structures are only met by chance, and it met one over 0.1 eV below the usual search's lowest in 1 of those cases. In one its lowest site was 1.6 eV (20%) higher.", "In 15 random cases on flat metals, two more layers with a finer k-mesh and more vacuum changed barriers by a mean of 0.01 eV (2% of their mean size) and at most 0.03 eV, and adsorption energies by a mean of 0.04 eV (1% or less of their mean size) and at most 0.14 eV. In 1 case the larger cell gave no barrier. In one more the two cells' lowest sites were unlike structures, 2.8 eV apart.", "In 11 random cases on flat metals, a wider cell changed barriers by a mean of 0.01 eV (3% of their mean size) and at most 0.07 eV, and adsorption energies by a mean of 0.04 eV (1% of their mean size) and at most 0.11 eV. In one more the two cells' lowest sites were unlike structures, 1.1 eV apart."], "meanings": "An adsorption energy is from the clean slab and the free atom, and is negative where the atom binds. A barrier for hopping is the highest saddle on the lowest route that was found from the adatom's lowest site to a copy of it, less that site's energy. A structure counts as rearranged, and not as a site, if an atom of the slab has left its place, or if the adatom lies over 2 Å below where it would touch the slab from above (by covalent radii).", "energies_eV": {"barrier for hopping, in the easiest direction": {"r²SCAN+rVV10": 0.149, "PBEsol": 0.179, "RPBE": 0.098}, "adsorption energy": {"r²SCAN+rVV10": -4.343, "PBEsol": -5.235, "RPBE": -4.089}}, "agreement_between_methods": ["The barrier for hopping spans 0.081 eV among these 3 methods, or 57% of their mean size.", "The adsorption energy spans 1.146 eV among these 3 methods, or 25% of their mean size.", "They agree on the sign of each energy that more than one of them gives."], "rates_per_second": {"about": "At 25, 100, 250 and 400 °C, for crossing one copy of that saddle from the site that its barrier counts from, by transition-state theory with no tunnelling or recrossing. The prefactors haven't been checked against measurements, and an error of 0.1 eV in a barrier changes a rate 49-fold at 25 °C and 5.6-fold at 400 °C.", "hopping, in the easiest direction": {"prefactor": "6.2e12, 7.8e12, 1.1e13, 1.4e13 (assumed to be kT/h, so these rates may be tenfold off or more)", "note": "The barrier is under 3 kT from 250 °C in RPBE, and from 400 °C in r²SCAN+rVV10. The motion is then no longer by separate hops, and the rate is only a scale.", "r²SCAN+rVV10": "1.9e10, 7.6e10, 4.0e11, 1.1e12", "PBEsol": "5.9e9, 3.0e10, 2.1e11, 6.4e11", "RPBE": "1.4e11, 3.7e11, 1.2e12, 2.6e12", "fastest_over_slowest": "23, 12, 6, 4"}}, "routes_in_r²SCAN+rVV10": {"barrier for hopping, in the easiest direction": "Routes of this height span the whole plane. On the corrected potential one of them has 4 moves, of 0.9, 0.6, 0.6 and 0.9 Å, and advances by (-1.4, 2.4) Å."}, "sites_and_saddles_in_r²SCAN+rVV10": {"lowest site": {"nearest_neighbours_A": "1 Al at 2.36", "height_over_the_clean_slab's_outermost_atom_A": 1.56, "most_displaced_atom_of_the_slab": "Al, by 0.80 Å", "adatom's_Hirshfeld_moment_muB": 0.0, "change_in_the_work_function_eV": -0.2, "atoms_around_the_adatom_A": "Ta 0.00 0.00 0.00; Al 0.00 0.00 -2.36; Al 1.33 -2.31 -1.19; Al 1.33 2.31 -1.19; Al -1.34 2.31 -1.19; Al 2.67 0.00 -1.19; Al -1.33 -2.31 -1.19; Al -2.67 0.00 -1.19"}, "saddle of the hop": {"energy_over_the_lowest_site_eV": 0.149, "place": "0.7 Å from the site atop an atom", "nearest_neighbours_A": "1 Al at 2.41, 2 Al at 2.68", "height_over_the_clean_slab's_outermost_atom_A": 1.64, "most_displaced_atom_of_the_slab": "Al, by 0.63 Å", "adatom's_Hirshfeld_moment_muB": 0.97, "cell's_moment_muB": 1.14, "change_in_the_work_function_eV": -0.36, "adatom's_rough_share_of_the_motion_along_the_path": 0.49, "atoms_around_the_adatom_A": "Ta 0.00 0.00 0.00; Al 0.00 -0.88 -2.25; Al -1.35 1.74 -1.51; Al 1.36 1.74 -1.51; Al -2.60 -0.66 -1.33; Al 2.60 -0.66 -1.33; Al -1.39 -3.12 -1.55; Al 1.39 -3.12 -1.55"}, "other site 1": {"energy_over_the_lowest_site_eV": 0.109, "place": "0.2 Å from a bridge", "nearest_neighbours_A": "2 Al at 2.52, 1 Al at 2.69, 1 Al at 2.82", "height_over_the_clean_slab's_outermost_atom_A": 1.77, "most_displaced_atom_of_the_slab": "Al, by 0.35 Å", "adatom's_Hirshfeld_moment_muB": 1.18, "cell's_moment_muB": 1.34, "change_in_the_work_function_eV": -0.5, "atoms_around_the_adatom_A": "Ta 0.00 0.00 0.00; Al 0.61 -1.44 -1.98; Al -0.95 1.26 -1.97; Al 1.85 1.08 -1.62; Al -2.09 -1.20 -1.47; Al 3.35 -1.32 -1.74; Al 0.53 3.58 -1.74"}, "other site 2": {"energy_over_the_lowest_site_eV": 0.135, "place": "0.7 Å from an hcp hollow (above an atom of the second layer)", "nearest_neighbours_A": "1 Al at 2.45, 2 Al at 2.63", "height_over_the_clean_slab's_outermost_atom_A": 1.68, "most_displaced_atom_of_the_slab": "Al, by 0.52 Å", "adatom's_Hirshfeld_moment_muB": 1.01, "cell's_moment_muB": 1.2, "change_in_the_work_function_eV": -0.42, "atoms_around_the_adatom_A": "Ta 0.00 0.00 0.00; Al 0.99 0.57 -2.17; Al -0.65 -1.96 -1.62; Al -2.02 0.41 -1.62; Al 2.06 -1.80 -1.34; Al -0.53 2.68 -1.34; Al 3.63 0.48 -1.67; Al 2.24 2.91 -1.67; Al -0.60 -0.34 -4.11"}}, "clean_surface": {"work_function_eV": {"r²SCAN+rVV10": 4.22, "PBEsol": 4.18, "RPBE": 4.03}}, "free_atom": {"moment_muB": {"r²SCAN+rVV10": 3.0, "PBEsol": 3.0, "RPBE": 3.0}}, "run_times": ["r²SCAN+rVV10 relaxation of a bulk metal in the DFT code (1 atoms): 7 s on 8 vCPUs (AMD EPYC).", "r²SCAN+rVV10 relaxation of a clean slab (64 atoms): 66 s on 16 vCPUs (AMD EPYC).", "search for sites and paths on the learned potential PET-MAD-S v1.6.0 (65 atoms): 615 s on 8 vCPUs (AMD EPYC).", "r²SCAN+rVV10 single points that steer the search in the DFT code, 7 runs (65 atoms): 10 to 18 s each on one H100.", "search for sites and paths on the learned potential PET-MAD-S v1.6.0, corrected to the DFT points so far, 4 runs (65 atoms): 203 to 547 s each on 8 vCPUs (AMD EPYC, Intel Xeon).", "r²SCAN+rVV10 points that settle a minimum, and its search for lower states, in the DFT code, 3 runs (65 atoms): 35 to 47 s each on one H100.", "r²SCAN+rVV10 points that settle a saddle, and its search for lower states, in the DFT code, 2 runs (65 atoms): 38 to 45 s each on one H100.", "r²SCAN+rVV10 single point of a clean slab, with the search for lower states, in the DFT code (64 atoms): 95 s on 16 vCPUs (AMD EPYC).", "r²SCAN+rVV10 states of a free atom in the DFT code (1 atoms): 49 s on 8 vCPUs (AMD EPYC).", "PBEsol relaxation of a bulk metal in the DFT code (1 atoms): 5 s on 8 vCPUs (AMD EPYC).", "PBEsol relaxation of a clean slab, 2 runs (64 atoms): 21 to 75 s each on 16 vCPUs (AMD EPYC 9755, Intel Xeon).", "PBEsol single point of a clean slab, with the search for lower states, in the DFT code (64 atoms): 82 s on 16 vCPUs (AMD EPYC 9755).", "PBEsol states of a free atom in the DFT code (1 atoms): 16 s on 8 vCPUs (AMD EPYC).", "PBEsol points that settle a minimum, and its search for lower states, in the DFT code, 3 runs (65 atoms): 25 to 33 s each on one H100.", "PBEsol points that settle a saddle, and its search for lower states, in the DFT code (65 atoms): 35 s on one H100.", "RPBE relaxation of a bulk metal in the DFT code (1 atoms): 6 s on 8 vCPUs (AMD EPYC).", "RPBE relaxation of a clean slab, 2 runs (64 atoms): 14 to 60 s each on 16 vCPUs (AMD EPYC, AMD EPYC 9755).", "RPBE single point of a clean slab, with the search for lower states, in the DFT code (64 atoms): 136 s on 16 vCPUs (AMD EPYC 9755).", "RPBE states of a free atom in the DFT code (1 atoms): 17 s on 8 vCPUs (AMD EPYC).", "RPBE points that settle a minimum, and its search for lower states, in the DFT code, 3 runs (65 atoms): 29 to 32 s each on one H100.", "RPBE points that settle a saddle, and its search for lower states, in the DFT code (65 atoms): 36 s on one H100."]}